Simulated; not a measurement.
{"formula": "Sr2GaGeN", "space_group": "P2_1/m", "property": "band gap under pressure", "method": {"name": "r²SCAN, from cells of slightly less and more volume with the shape and atoms relaxed, at 0 K", "program": "dft", "known_error": "In our tests of r²SCAN on nine mostly stiff crystals without moments, the gap's dE/d ln V was on average 1.0 eV from the measured one and its dE/dP 7 meV per GPa, though a soft crystal's error per GPa can be many times that."}, "caution": "Some of these results are doubtful; see the notes after them.", "values": {"gap_slope_with_pressure_meV_per_GPa": -8.6, "gap_slope_with_log_volume_eV": 0.45, "least_direct_gap_slope_with_log_volume_eV": 0.45, "hydrostatic_bulk_modulus_GPa": 51.7}, "structure": {"cell": {"a": 6.915, "b": 4.065, "c": 8.772, "beta": 108.63}, "sites": [["Sr", "2e", 0.1871, 0.25, 0.3776], ["Sr", "2e", 0.2016, 0.25, 0.9661], ["Ga", "2e", 0.5351, 0.25, 0.7533], ["Ge", "2e", 0.6747, 0.25, 0.2987], ["N", "2e", 0.8224, 0.25, 0.8293]], "relaxed_in": "r²SCAN", "starting_structure": "a calculated one from the Materials Project"}, "ground_state": {"method": "r²SCAN", "program": "dft", "energy_above_hull_meV_per_atom": 0, "band_gap_eV": 0.22, "magnetic_order": "none"}, "notes_on_the_results": {"notes": ["With 1% less and more volume (steps of 0.01 in ln V), and the shape and atoms relaxed, the pressure changes by +0.53 and −0.51 GPa, which is a bulk modulus of 51.7 GPa. Each 1% of volume changes a by 0.29%, b by 0.26% and c by 0.49%, and the angles too.", "The r²SCAN gap changes by −4 meV when squeezed and by +4 meV when stretched, so dE/d ln V is 0.45 eV and dE/dP is −8.6 meV per GPa.", "The least direct gap changes by −5 meV when squeezed and by +4 meV when stretched, so its dE/d ln V is 0.45 eV and its dE/dP is −8.6 meV per GPa.", "A slope of under 1 eV in the volume is within the method's error, so even its sign is unsure.", "The remaining notes are on the crystal's structure and ground state.", "In r²SCAN, a gap as narrow as this crystal's is often half the real one, or less."]}, "run_times": {"this_property": ["r²SCAN relaxation in a fixed cell, 7 runs (10 atoms, 168 k-points): from 8 s (1 step) to 18 s (4 steps) on 16 vCPUs (AMD EPYC), summing to 96 s.", "r²SCAN single point with band energies, 3 runs (10 atoms, 96 k-points): from 9 s (bands at 157 k-points) to 11 s (bands at 167 k-points) on 16 vCPUs (AMD EPYC), summing to 29 s.", "Together these used 33 vCPU-minutes."]}}